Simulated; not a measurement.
{"formula": "Y2Rh2Sn3", "space_group": "C2/m", "property": "Bader charges", "method": {"name": "r²SCAN, with Bader's analysis of the density", "program": "our DFT code", "known_error": "In our tests on over 100 crystals, our DFT code's and VASP's mean charges of an element differed by 0.01 e in the median, and by about 0.3 e at most, in perchlorates, where our DFT code's match a calculation with all the electrons."}, "notes": ["A Bader charge is not an oxidation state: in a salt it's usually smaller, and in an alloy it also counts how the atoms share the space.", "Our own script averages the atoms' charges, and gives any maximum of the density on a bond between two like atoms of a non-metal or metalloid to those atoms.", "Electrons between the atoms, as in an electride, count as an atom's unless the density has a maximum there.", "The values leave out spin–orbit coupling."], "structure": {"cell": {"a": 10.556, "b": 4.312, "c": 7.28, "beta": 113.96}, "sites": [["Y", "4i", 0.3496, 0, 0.2042], ["Rh", "4i", 0.3601, 0, 0.7868], ["Sn", "2a", 0, 0, 0], ["Sn", "4i", 0.1256, 0, 0.4514]], "relaxed_in": "r²SCAN", "starting_structure": "a calculated one from the Alexandria database"}, "values": {"mean_charges_e": {"Y": 1.65, "Rh": -1.35, "Sn": -0.21}, "mean_basin_volumes_Å3": {"Y": 16.4, "Rh": 23.4, "Sn": 24.0}}, "ground_state": {"method": "r²SCAN", "program": "our DFT code", "energy_above_hull_meV_per_atom": 73, "magnetic_order": "none"}, "run_times": {"this_property": ["Our DFT code, r²SCAN single point with Bader charges (7 atoms, 672 k-points): 18 s on 16 vCPUs (AMD EPYC)."]}}